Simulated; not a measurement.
{"formula": "FeNi9Sn2", "space_group": "P4/mmm", "property": "Mössbauer parameters", "of": {"nucleus": "119Sn"}, "method": {"name": "r²SCAN", "program": "dft", "known_error": "In our tests its isomer shifts missed 27 measured ones by 0.12 mm/s on average, and its splittings were typically a quarter off, and too large for tin(II)."}, "notes": ["The parameters are for atoms at rest. Velocities are for the γ ray of 23.87 keV. The splitting has the sign of eQVzz, for the excited level's tabulated quadrupole moment Q of −132 mb (Stone, IAEA, INDC(NDS)-0833, 2021).", "The hyperfine field rests on the calculated magnetic order, leaves out its orbital and dipolar parts, and isn't given as a value. At Sb in Pd₂MnSb it was 15% too large (Phys. Rev. C 13, OSTI 7362589).", "The isomer shift is against CaSnO₃ or SnO₂, from the density at the nucleus by a straight line that is fitted to the measured shifts of 27 sites. How well it ranks similar crystals hasn't been tested.", "Spin–orbit coupling is left out, which can move the gradients at and beside Sn. In our tests it moved some heavy elements' by next to nothing, and Bi's in Bi₂Se₃ by over half.", "The gradients are those of the magnetic state, whose order, uneven filling of the orbitals or slight distortion can give a site a gradient or an asymmetry that the structure's symmetry forbids.", "The remaining notes are on the crystal's structure and ground state.", "r²SCAN puts the magnetic metals Cr, Fe and Co too low in energy beside many of their compounds, so one that has been made can seem unstable, most of all where that element is among its competing phases.", "r²SCAN can give a metal moments that are too large, or that the real one lacks, and can choose the wrong order."], "caution": "The crystal's structure or ground state is in some doubt; see the notes after the results.", "values": {"sites": {"Sn": {"isomer_shift_mm_per_s": 1.38, "quadrupole_splitting_mm_per_s": -0.12, "Vzz_1e21_V_per_m2": 1.43, "asymmetry": 0, "Vzz_axis": "along c", "contact_hyperfine_field_T": null}}}, "structure": {"cell": {"a": 3.65, "c": 10.812}, "sites": [["Fe", "1a", 0, 0, 0], ["Ni", "1c", 0.5, 0.5, 0], ["Ni", "2e", 0, 0.5, 0.5], ["Ni", "2h", 0.5, 0.5, 0.3285], ["Ni", "4i", 0, 0.5, 0.1524], ["Sn", "2g", 0, 0, 0.3274]], "relaxed_in": "r²SCAN", "starting_structure": "a calculated one from the Alexandria database"}, "ground_state": {"method": "r²SCAN", "program": "dft", "energy_above_hull_meV_per_atom": 19, "magnetic_order": "ferromagnetic", "kind_of_order_is_decided_in_this_method": false}, "notes_on_the_results": {"notes": ["At Sn the calculation gives a contact hyperfine field of +4.7 T, counted as positive along the crystal's net spin moment.", "By Löwdin's projections, Sn's valence shell holds 1.47 s and 3.10 p electrons, of which the p orbital along the axis of Vzz holds 1.04 electrons, and the two across it 1.03 each on average. These counts move charge from anions to cations, so they compare only between sites with like neighbours, and to about 0.03 electron. In our tests an imbalance of under 0.2 electron followed the gradient poorly. In a few test crystals an s electron was worth about +3.6 mm/s of shift, and a p electron −0.4.", "The remaining notes are on the crystal's structure and ground state.", "The magnetic order is undecided, since the lowest states are too close to rank with confidence."]}, "run_times": {"this_property": ["r²SCAN single point with electric field gradients, 2 runs (12 atoms, spin-polarised): 36 s (588 k-points) and 3.1 min (1,296 k-points) on 16 vCPUs.", "r²SCAN single point (12 atoms, 784 k-points, spin-polarised): 42 s on 16 vCPUs (AMD EPYC).", "Together these used 70 vCPU-minutes."]}}